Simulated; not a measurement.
{"formula": "BaSc2Te4", "space_group": "Pnma", "property": "point defect", "of": {"defect": "interstitial H"}, "method": {"name": "DD-RSH-CAM supercell at one k-point, with the atoms held where r²SCAN+rVV10 left them after a search in PBEsol, and corrected for its size", "program": "VASP 6.6.1, with our DFT code for the band gap and the permittivities, and pydefect 0.10.1 for the correction", "known_error": "Hydrogen's levels were 0.13 eV from measured ones on average in eight semiconductors."}, "notes": ["Charges from +1 to −1 were calculated, in a supercell of 84 atoms whose images lie 12.9 Å apart. There, at one mean-value k-point, away from Γ, VASP relaxed eleven defect structures with PBEsol, and then, with r²SCAN+rVV10, the best at each charge that the defect held. A relaxation stops, often at its first step in the second functional, once it is predicted to gain under 4 meV more in the first or 8 meV in the second, and that gain is counted. One that runs out of steps may have up to 50 meV left. The size correction (after Kumagai and Oba) uses a static permittivity of 16 to 20 by axis.", "Only its likeliest places were calculated, so a lower one may have been missed. Only the nearest neighbours are listed, so longer bonds may be left out.", "The remaining notes are on the crystal's structure and ground state.", "Without spin–orbit coupling, a narrow gap in r²SCAN+rVV10 of a compound of Sb, Te, Hg or Tl can be too wide as well as too narrow.", "With spin–orbit coupling a gap in r²SCAN+rVV10 is usually too narrow, so it needn't be nearer the real one than the gap without."], "caution": "The crystal's structure or ground state is in some doubt; see the notes after the results.", "structure": {"cell": {"a": 13.349, "b": 4.284, "c": 15.595}, "sites": [["Ba", "4c", 0.2374, 0.25, 0.1718], ["Sc", "4c", 0.0561, 0.25, 0.3904], ["Sc", "4c", 0.0804, 0.25, 0.9035], ["Te", "4c", 0.0882, 0.25, 0.5738], ["Te", "4c", 0.297, 0.25, 0.8502], ["Te", "4c", 0.3781, 0.25, 0.5264], ["Te", "4c", 0.4716, 0.25, 0.2845]], "relaxed_in": "r²SCAN+rVV10", "starting_structure": "a calculated one from the Materials Project"}, "values": {"host_band_gap_eV": 1.16, "stable_charges": [1, -1], "transition_levels": [{"charges": "+1/-1", "above_valence_band_eV": 0.75, "below_conduction_band_eV": 0.41}]}, "ground_state": {"method": "r²SCAN+rVV10", "program": "our DFT code", "energy_above_hull_meV_per_atom": 0, "magnetic_order": "none"}, "notes_on_the_results": {"notes": ["VASP then ran DD-RSH-CAM on two of the defect's structures and on the perfect cell, with the atoms held. Those are the states that were stable in r²SCAN or might become so, and the hybrid hasn't tested any other charge. The valence-band top is the perfect cell's highest level, moved by r²SCAN's step from its k-point to the true top, and the gap of 1.2 eV is DD-RSH-CAM's by our DFT code. These values leave out spin–orbit coupling, which narrows the ground state's gap by 0.22 eV. DD-RSH-CAM's share of exact exchange falls from 100% at short range to 11% at long range, which is the inverse of the crystal's electronic permittivity, and is half way between at 0.4 Å.", "As the Fermi level rises through the gap, the defect's charge goes from +1 to −1. (+1/−1) lies 0.75 eV above the valence-band top and 0.41 eV below the conduction-band bottom. It takes more than one electron at once (negative U), and there the charge 0 lies 0.39 eV higher by a hydrogen-like estimate.", "Counting from the valence-band top, the study from r²SCAN+rVV10's energies, in HSE06's gap of 1.0 eV, has (+1/−1) at 0.60 eV. That puts (+1/−1) 0.44 eV below HSE06's conduction-band bottom.", "At a charge of +1, it has 1 Te at 1.78 Å. At a charge of −1, it has 1 Sc at 1.90 Å and 1 Ba at 2.77 Å.", "The remaining notes are on the crystal's structure and ground state.", "The ground state's band edges weren't searched for again with spin–orbit coupling, so its gap with that may be too wide."]}, "run_times": {"this_property": ["Our DFT code, r²SCAN DFPT permittivity and Born charges with their ground state (28 atoms, 60 k-points, further k-points of its own for the field's response): 4.8 min on 16 vCPUs (AMD EPYC).", "Our DFT code, RPA@r²SCAN dielectric matrix at one q-point with its ground state (28 atoms, 2 k-points, 3,720 empty bands, 100 eV screening cutoff): 6.7 min on 16 vCPUs (AMD EPYC).", "Our DFT code, DD-RSH-CAM single point (28 atoms, 10 k-points): 5.1 min on 32 vCPUs (AMD EPYC).", "Our DFT code, DD-RSH-CAM's screened stand-in single point with band energies (28 atoms, 10 k-points, bands at 1 k-point): 4.8 min on 32 vCPUs (AMD EPYC).", "Our DFT code, r²SCAN single point, 2 runs (28 atoms): 23 s (12 k-points) and 91 s (60 k-points) on 4 vCPUs (Intel Xeon).", "Our DFT code, r²SCAN single point with band energies (28 atoms, 24 k-points, bands at 63 k-points): 4 s on one H100 GPU.", "Our DFT code, r²SCAN single point with band energies (28 atoms, 24 k-points, bands at 4 k-points): 67 s on 4 vCPUs (Intel Xeon Platinum 8375C).", "Our DFT code, HSE06 single point with band energies (28 atoms, 10 k-points, bands at 1 k-point): 4.8 min on 32 vCPUs (AMD EPYC).", "Our DFT code, r²SCAN single point with band energies (28 atoms, 24 k-points, bands at 4 k-points): 16 s on 16 vCPUs (AMD EPYC).", "Our DFT code, r²SCAN DFPT Γ-point phonons, permittivity and Born charges with their ground state (28 atoms, 60 k-points, further k-points of its own for the field's response): 9.6 min on 16 vCPUs (AMD EPYC).", "pydefect, finite-size charge corrections, 13 runs: 2 to 3 s each on 4 vCPUs, summing to 35 s.", "Its runs, timed or not, include those on the perfect crystal, and the semilocal search for the defect's structures."]}}